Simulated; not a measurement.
{"formula": "Ba4CoTa10O30", "space_group": "Imm2", "property": "relaxed structure and formation energy", "method": {"name": "r²SCAN+U (U = 2.3 eV on Co)", "program": "dft", "known_error": "On oxides and halides with a U in our tests, it missed measured formation enthalpies by 0.03 eV per atom and volumes by 1% on average. Its competing phases and elements may have used any of our builds. Put on one zero, their energies agreed within 0.13 meV per atom in nine of ten, but about one magnetic run in fifty ended in another state."}, "notes": ["The values with spin–orbit coupling rest on a further run, with no atom moved and the spins started along c. All the others leave it out.", "The hull is built from a list of measured and predicted phases of these elements, in the same method. Most of those were relaxed by a learned potential and then loosely by DFT, which in a few left the potential's cell as it was.", "The energies of the metals with a U, and of O₂, F₂ and Cl₂, each have a shift that is fitted to measured formation enthalpies.", "A label such as Ba1 counts that element's sites, in the structure's order.", "The formation energy is relative to bcc Ba, Co's fitted energy, bcc Ta and O₂'s fitted energy.", "Our list of phases has no other structure of this formula, so none was compared.", "The relaxed crystal is itself among the listed phases, one from the Materials Project.", "In our tests on oxides, the gap in r²SCAN with a U missed measured ones by 0.5 eV on average, and was about as often too wide as too narrow.", "r²SCAN+U can choose the wrong magnetic order, or give one to a crystal that really has none."], "caution": "Some of these results are doubtful; see the notes after them.", "values": {"formation_energy_eV_per_atom": -3.256, "energy_above_hull_meV_per_atom": 12, "band_gap_eV": 2.93, "density_g_per_cm3": 7.96, "volume_Å3_per_atom": 13.43, "magnetic_order": "ferromagnetic", "kind_of_order_is_decided_in_this_method": false, "net_moment_μB_per_formula_unit": 3.0, "formation_energy_with_spin_orbit_eV_per_atom": -3.253, "band_gap_with_spin_orbit_eV": 2.91, "dimensions_of_bonding": 3, "is_polar": true, "nearest_neighbours_Å": {"Ta–O": 1.9, "Co–O": 2.17, "Ba–O": 2.67}, "neighbours": {"Ba1": "11 O at 2.67 to 3.25 Å [4 more O at 3.40 Å]", "Ba2 and Ba3": "12 O at 2.73 to 3.20 Å [1 more O at 3.45 to 3.49 Å]", "Ba4": "9 O at 2.68 to 3.17 Å [6 more O at 3.39 to 3.47 Å]", "Co": "6 O (2 at 2.17 and 4 at 2.19 Å) [distorted CoO₆ trigonal prism]", "Ta1, Ta2 and Ta3": "6 O at 1.90 to 2.10 Å [TaO₆ octahedron, angles 79 to 99°]", "O1, O2 and O8": "2 Ta at 1.96 to 1.97 Å (163 to 168° apart) and 1 Ba at 2.68 to 2.96 Å", "O3, O4, O11 and O12": "2 Ta at 1.95 to 2.02 Å (137 to 147° apart) and 2 Ba at 2.67 to 3.03 Å", "O5": "2 Ta at 2.02 Å, 1 Co at 2.17 Å and 1 Ba at 2.83 Å", "O6 and O10": "2 Ta at 1.90 to 2.10 Å (158 to 171° apart) and 2 Ba at 3.08 to 3.20 Å", "O7": "2 Ta at 1.95 Å (167° apart) and 1 Ba at 3.25 Å", "O9": "2 Ta at 1.92 and 2.09 Å and 1 Co at 2.19 Å"}, "shortest_distances_of_other_pairs_Å": {"Co–Ta": 3.17, "Ba–Ta": 3.55, "Ta–Ta": 3.73, "Ba–Ba": 3.9}, "lowest_mixture_of_other_formulas": [{"formula": "BaTa2O6", "space_group": "Pbam", "share_of_atoms": 0.8, "formation_energy_eV_per_atom": -3.382, "structure_is_by_analogy": true}, {"formula": "CoTa2O6", "space_group": "P4_2/mnm", "share_of_atoms": 0.2, "formation_energy_eV_per_atom": -2.814}], "energy_above_that_mixture_meV_per_atom": 12}, "structure": {"cell": {"a": 7.794, "b": 10.21, "c": 15.19}, "sites": [["Ba", "2a", 0, 0, 0], ["Ba", "2a", 0, 0, 0.4096], ["Ba", "2b", 0, 0.5, 0.49], ["Ba", "2b", 0, 0.5, 0.8959], ["Co", "2a", 0, 0, 0.6787], ["Ta", "4c", 0.2508, 0, 0.2005], ["Ta", "8e", 0.2489, 0.314, 0.072], ["Ta", "8e", 0.2496, 0.1838, 0.824], ["O", "2a", 0, 0, 0.1825], ["O", "2b", 0, 0.5, 0.7197], ["O", "4c", 0.2351, 0, 0.8721], ["O", "4c", 0.2848, 0, 0.5343], ["O", "4d", 0, 0.1392, 0.5711], ["O", "4d", 0, 0.1983, 0.8473], ["O", "4d", 0, 0.2957, 0.0789], ["O", "4d", 0, 0.3352, 0.3296], ["O", "8e", 0.213, 0.1343, 0.7035], ["O", "8e", 0.2316, 0.2469, 0.4541], ["O", "8e", 0.2212, 0.3691, 0.6077], ["O", "8e", 0.2299, 0.1302, 0.2965]], "relaxed_in": "r²SCAN+U (U = 2.3 eV on Co)", "before_relaxation": {"source": "a calculated one from the Materials Project", "space_group": "Imm2", "cell": {"a": 7.908, "b": 10.338, "c": 15.235}, "sites": [["Ba", "2a", 0, 0, 0], ["Ba", "2a", 0, 0, 0.4098], ["Ba", "2b", 0, 0.5, 0.5016], ["Ba", "2b", 0, 0.5, 0.8972], ["Co", "2a", 0, 0, 0.6804], ["Ta", "4c", 0.2503, 0, 0.2031], ["Ta", "8e", 0.2476, 0.3157, 0.0741], ["Ta", "8e", 0.2495, 0.1821, 0.8268], ["O", "2a", 0, 0, 0.1983], ["O", "2b", 0, 0.5, 0.7078], ["O", "4c", 0.2528, 0, 0.8757], ["O", "4c", 0.2755, 0, 0.5315], ["O", "4d", 0, 0.1453, 0.5713], ["O", "4d", 0, 0.1792, 0.8494], ["O", "4d", 0, 0.3107, 0.0822], ["O", "4d", 0, 0.3233, 0.3269], ["O", "8e", 0.2119, 0.1332, 0.7047], ["O", "8e", 0.2374, 0.2485, 0.4555], ["O", "8e", 0.2383, 0.3685, 0.6089], ["O", "8e", 0.249, 0.1311, 0.299]]}}, "notes_on_the_results": {"notes": ["DFT reaches this structure both by itself and after a learned potential has taken the relaxation's first steps. No distortion of lower symmetry was looked for, except any that an order of spins or orbitals brings, so the crystal may be unstable against one.", "Another state ties with parallel spins, which are shown by convention.", "Through its 9 to 12 O, each Ba shares faces with 2 Ba and 2 to 4 Ta, edges with 0 to 2 Ba, 0 to 1 Co and 4 to 8 Ta, and corners with 0 to 2 Ba and 0 to 4 Ta. Through its 6 O, Co shares edges with 1 Ba and 4 Ta, and corners with 4 Ta. Through its 6 O, Ta1 shares faces with 2 Ba, edges with 2 Ba, and corners with 6 Ta (Ta–O–Ta 144 to 164°). Through its 6 O, Ta2 shares a face with 1 Ba, edges with 2 Ba and 1 Co, and corners with 1 Ba and 6 Ta (Ta–O–Ta 143 to 171°). Through its 6 O, Ta3 shares a face with 1 Ba, edges with 3 Ba, and corners with 1 Co and 6 Ta (Ta–O–Ta 137 to 171°).", "The magnetic order is undecided, since the lowest states are too close to rank with confidence. The spins lie 7.8 Å or more apart and hardly couple, so they would be paramagnetic at all but the lowest temperatures.", "The gap depends on the order: in r²SCAN+U and on the same k-points, another state, with opposed spins and no net moment, has a gap that is 0.07 eV wider.", "Occupations of the d shells' natural orbitals, out of 1 for each spin, with U = 2.3 eV on Co: Co, majority 1.00 × 3, 0.99 × 2 and minority 0.99 × 2, 0.10, 0.09, 0.07.", "The electrons with a U may settle in several states, and this is the lowest that a search found in this cell.", "Whether the band gap is direct is left open, since the calculated cell is nearly 2 copies of a smaller one, whose bands it folds together."]}, "run_times": {"relaxation_and_ground_state": ["The learned potential PET-OMat, first guess at the structure, which DFT may not use (45 atoms): 14 s on 4 vCPUs (AMD EPYC).", "r²SCAN+U single point, 15 runs (spin-polarised): from 15 s (45 atoms, 16 k-points, light settings) to 3.8 min (90 atoms, 48 k-points) on 16 vCPUs, summing to 12 min.", "r²SCAN+U search for the lowest filling of the orbitals, 3 runs (45 atoms, 9 k-points, spin-polarised, light settings): 77 s to 5.3 min each on 4 vCPUs (AMD EPYC), summing to 12 min.", "r²SCAN+U relaxation, 2 runs (45 atoms, spin-polarised, 6 steps): 41 s (16 k-points) and 52 s (3×3×3 k-mesh) on 16 vCPUs.", "r²SCAN+U single point (45 atoms, 16 k-points, light settings): 1.7 min on 4 vCPUs (AMD EPYC).", "r²SCAN+U single point with band energies, 3 runs (45 atoms, spin-polarised): from 36 s (16 k-points, bands at 13 k-points) to 90 s (96 k-points, bands at 35 k-points) on 16 vCPUs, summing to 3.3 min.", "r²SCAN+U+SOC single point with band energies (45 atoms, 16 k-points, bands at 13 k-points): 57 s on 16 vCPUs (AMD EPYC).", "Together these used 5.6 vCPU-hours."]}}